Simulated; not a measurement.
{"formula": "Sr3ZnNb2O9", "space_group": "P-3m1", "property": "phonon spectrum", "method": {"name": "harmonic phonons by finite displacements in r²SCAN", "program": "Our DFT code for the forces and phonopy 4.13 for the interpolation, with our own scripts for the force constants and sums", "known_error": "In our tests of r²SCAN, 11 of 136 crystals with a measured structure had an imaginary mode, and in 7 crystals whose lowest mode was at 20i to 73i cm⁻¹, VASP's lay within 9 cm⁻¹ of it."}, "notes": ["The force constants are from frozen waves at 4 distinct wavevectors, on a superlattice that is at least 11 Å across.", "The LO–TO splitting is from Born charges and ε∞ found by perturbation theory in our DFT code with r²SCAN.", "The optical frequencies at Γ are without the shift of the longitudinal modes.", "The zone's boundary is listed only where a wave doubles the cell.", "The dispersion's lines are in the reciprocal axes of the conventional cell, and run from Γ up to the wave that doubles the primitive cell. A point with * is interpolated, which is least sure for the lowest branches, and can make a real mode imaginary. At ζ = 0 the longitudinal modes have their shift for that direction.", "A negative frequency is an imaginary one.", "The remaining notes are on the crystal's structure and ground state.", "In a wide-gap oxide of Ti, V, Nb, Ta, Mo or W, the gap in r²SCAN is typically 0 to 15% below the measured edge of absorption, by our tests."], "caution": "Some of these results are doubtful; see the notes after them.", "structure": {"cell": {"a": 5.671, "c": 6.971}, "sites": [["Sr", "1a", 0, 0, 0], ["Sr", "2d", "1/3", "2/3", 0.3349], ["Zn", "1b", 0, 0, 0.5], ["Nb", "2d", "1/3", "2/3", 0.8208], ["O", "3e", 0.5, 0, 0], ["O", "6i", 0.1697, 0.8303, 0.6733]], "relaxed_in": "r²SCAN", "starting_structure": "a calculated one from the Materials Project"}, "values": {"has_imaginary_modes": true, "most_imaginary_frequency_cm-1": -143, "most_imaginary_at": "A", "highest_frequency_cm-1": 862, "optical_frequencies_at_gamma_cm-1": [-74, -62, -48, -48, 58, 58, 76, 76, 86, 90, 90, 90, 95, 103, 103, 172, 172, 193, 195, 197, 197, 249, 249, 277, 285, 285, 292, 373, 373, 398, 398, 421, 425, 549, 549, 597, 597, 618, 664, 664, 847, 848], "highest_longitudinal_frequency_at_gamma_cm-1": 849, "frequencies_at_zone_boundary_cm-1": {"A": [-143, -143, -143, 59, 59, 70, 70, 78, 78, 88, 108, 109, 109, 124, 124, 126, 131, 161, 172, 175, 199, 199, 200, 200, 275, 275, 280, 280, 293, 341, 341, 408, 411, 411, 417, 433, 537, 537, 603, 603, 666, 666, 787, 825, 862], "M": [-126, 68, 68, 77, 80, 84, 86, 86, 90, 107, 112, 118, 130, 134, 138, 146, 153, 185, 186, 194, 215, 216, 217, 234, 252, 257, 299, 308, 329, 330, 345, 375, 382, 423, 428, 436, 528, 561, 567, 610, 664, 677, 810, 824, 830], "L": [-52, 42, 72, 73, 75, 78, 83, 91, 92, 93, 112, 114, 132, 136, 139, 140, 153, 175, 183, 198, 210, 220, 229, 232, 254, 258, 281, 303, 314, 336, 351, 371, 371, 426, 429, 430, 535, 541, 596, 600, 665, 684, 782, 830, 835]}, "dispersion_cm-1": {"(ζ, 0, 0)": {"ζ = 0": [-74, -62, -48, -48, 0, 0, 0, 58, 58, 76, 86, 90, 90, 90, 95, 101, 103, 137, 172, 193, 193, 195, 197, 229, 249, 277, 285, 285, 292, 373, 373, 398, 398, 409, 421, 425, 549, 596, 597, 597, 618, 663, 787, 847, 848], "ζ = 1/4*": [-111, 29, 51, 55, 75, 83, 85, 89, 89, 91, 98, 99, 102, 111, 111, 139, 139, 146, 178, 185, 192, 207, 219, 226, 236, 261, 275, 298, 319, 353, 364, 390, 393, 416, 425, 429, 539, 573, 582, 603, 651, 665, 797, 838, 840], "ζ = 1/2": [-126, 68, 68, 77, 80, 84, 86, 86, 90, 107, 112, 118, 130, 134, 138, 146, 153, 185, 186, 194, 215, 216, 217, 234, 252, 257, 299, 308, 329, 330, 345, 375, 382, 423, 428, 436, 528, 561, 567, 610, 664, 677, 810, 824, 830]}, "(ζ, ζ, 0)": {"ζ = 0": [-74, -62, -48, -48, 0, 0, 0, 58, 58, 76, 86, 90, 90, 90, 95, 101, 103, 137, 172, 193, 193, 195, 197, 229, 249, 277, 285, 285, 292, 373, 373, 398, 398, 409, 421, 425, 549, 596, 597, 597, 618, 663, 787, 847, 848], "ζ = 1/3*": [-16, -16, 43, 70, 74, 75, 75, 84, 84, 88, 104, 104, 138, 138, 139, 191, 191, 194, 194, 199, 199, 224, 224, 224, 269, 283, 291, 291, 323, 323, 348, 368, 368, 427, 427, 440, 529, 564, 564, 630, 630, 684, 819, 823, 823], "ζ = 1/2": [-126, 68, 68, 77, 80, 84, 86, 86, 90, 107, 112, 118, 130, 134, 138, 146, 153, 185, 186, 194, 215, 216, 217, 234, 252, 257, 299, 308, 329, 330, 345, 375, 382, 423, 428, 436, 528, 561, 567, 610, 664, 677, 810, 824, 830]}, "(0, 0, ζ)": {"ζ = 0": [-74, -62, -48, -48, 0, 0, 0, 58, 58, 76, 76, 88, 90, 90, 95, 103, 103, 142, 172, 172, 193, 197, 197, 249, 249, 249, 277, 285, 285, 373, 373, 398, 398, 410, 423, 425, 549, 549, 597, 597, 663, 663, 778, 847, 849], "ζ = 1/4*": [-126, -118, -118, 39, 39, 75, 75, 76, 81, 81, 93, 94, 103, 105, 105, 112, 112, 140, 182, 182, 186, 209, 209, 221, 246, 246, 287, 292, 292, 356, 356, 406, 406, 411, 416, 431, 543, 543, 600, 600, 665, 665, 782, 834, 858], "ζ = 1/2": [-143, -143, -143, 59, 59, 70, 70, 78, 78, 88, 108, 109, 109, 124, 124, 126, 131, 161, 172, 175, 199, 199, 200, 200, 275, 275, 280, 280, 293, 341, 341, 408, 411, 411, 417, 433, 537, 537, 603, 603, 666, 666, 787, 825, 862]}}, "density_of_states": {"bin_width_cm-1": 50, "percent_of_modes": [1, 19, 12, 10, 9, 7, 7, 5, 7, 0, 3, 3, 3, 4, 0, 2, 5, 0], "percent_imaginary": 3.4}, "mean_frequency_cm-1": null, "zero_point_energy_meV_per_atom": null, "vibrational_entropy_J_per_K_mol_atoms": null, "isochoric_heat_capacity_J_per_K_mol_atoms": null}, "ground_state": {"method": "r²SCAN", "program": "our DFT code", "energy_above_hull_meV_per_atom": 0, "magnetic_order": "none"}, "notes_on_the_results": {"notes": ["There are imaginary modes at 4 of the 4 wavevectors that were calculated. The lowest calculated mode is 143i cm⁻¹ at A. It has 100% of its kinetic energy on O. O moves furthest. So the crystal would distort at 0 K, unless zero-point motion prevents it. Heat can make such a structure stable, which harmonic phonons can't show.", "The sums over the modes don't count as values, since they need every mode to be real. With every imaginary mode, which is 3.4% of all, taken as a real one of the same size, the sums over the zone give a mean frequency of 296 cm⁻¹, a zero-point energy of 55.0 meV per atom, and at 298 K an entropy of 26.2 and a heat capacity of 20.3 J/(K·mol of atoms). The lowest gap in the spectrum runs from 440 to 528 cm⁻¹."]}, "run_times": {"this_property": ["Our DFT code, r²SCAN single point (15 atoms, 144 k-points): 18 s on 4 vCPUs (AMD EPYC).", "Our DFT code, r²SCAN single point, 52 runs: from 10 s (15 atoms, 144 k-points) to 33 s (30 atoms, 72 k-points) on 16 vCPUs (AMD EPYC), summing to 19 min.", "Our DFT code, r²SCAN DFPT permittivity and Born charges with their ground state (15 atoms, 4×4×4 k-mesh, further k-points of its own for the field's response): 11 s on 16 vCPUs (AMD EPYC).", "phonopy, phonon spectrum and thermal properties from given force constants (15 atoms): 5 s on 4 vCPUs (AMD EPYC).", "phonopy, phonon density of states from given force constants (15 atoms): 3 s on 4 vCPUs (AMD EPYC).", "phonopy, phonon dispersion from given force constants (15 atoms): 2 s on 4 vCPUs (AMD EPYC).", "Together these used 5.2 vCPU-hours."]}}